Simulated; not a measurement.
{"formula": "Mn2(SO4)(OH)2", "space_group": "C2/c", "property": "band gap", "method": {"name": "HSE06, without phonons or spin–orbit coupling", "program": "dft", "known_error": "We have no test on such salts of divalent manganese, and in our tests on ten ionic halides without moments, to which it gave 4 to 6 eV, HSE06 was 1.1 to 2.6 eV narrower than the measured band gap."}, "notes": ["Whether the gap is direct is judged in the zone of the magnetic cell, which is twice as large as the crystal's primitive cell and folds its bands.", "Excitations within a partly filled d shell can absorb light far below this gap.", "The remaining notes are on the crystal's structure and ground state.", "r²SCAN+U can choose the wrong magnetic order, or give one to a crystal that really has none."], "values": {"band_gap_eV": 4.85, "gap_type": "indirect", "least_direct_gap_eV": 4.95, "sizes_of_the_largest_moments_within_atomic_spheres_μB": {"Mn": 4.22}}, "structure": {"cell": {"a": 11.275, "b": 7.486, "c": 6.138, "beta": 115.2}, "sites": [["Mn", "8f", 0.2509, 0.0975, 0.3187], ["H", "8f", 0.0921, 0.3619, 0.1959], ["S", "4e", 0, 0.8136, 0.25], ["O", "8f", 0.0482, 0.2981, 0.6066], ["O", "8f", 0.1092, 0.0712, 0.9149], ["O", "8f", 0.1855, 0.3668, 0.298]], "relaxed_in": "r²SCAN+U (U = 1.7 eV on Mn)", "starting_structure": "a measured one from the Crystallography Open Database"}, "ground_state": {"method": "r²SCAN+U", "program": "dft", "energy_above_hull_meV_per_atom": 0, "band_gap_eV": 3.77, "magnetic_order": "antiferromagnetic"}, "run_times": {"this_property": ["HSE06 single point with band energies (44 atoms, 12 k-points, bands at 6 k-points, spin-polarised): 75 s on 16 vCPUs (AMD EPYC)."]}}